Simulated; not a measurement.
{"formula": "AlTi3N4", "space_group": "Pm-3m", "property": "vacancy", "of": {"defect": "Ti vacancy", "charge": 0}, "method": {"name": "r²SCAN supercell, relaxed in a fixed cell", "program": "dft", "known_error": "In 25 pure metals the vacancy's energy was 0.3 eV from the measured one on average and up to 1.1 eV off; no alloy or metallic compound was checked, and of magnetic compounds only two oxides, whose O vacancies were 0.3 and 0.9 eV too high."}, "notes": ["It is in a supercell of 72 atoms that repeats every 9.4 Å.", "In the compound the chemical potential of Ti is at most its element's, and wherever it is lower, the vacancy costs less by as much."], "structure": {"cell": {"a": 4.201}, "sites": [["Al", "1a", 0, 0, 0], ["Ti", "3c", 0, 0.5, 0.5], ["N", "1b", 0.5, 0.5, 0.5], ["N", "3d", 0.5, 0, 0]], "relaxed_in": "r²SCAN", "starting_structure": "an ordered model of a disordered alloy, made by putting other elements into a structure from the Materials Project or the Crystallography Open Database and relaxing it with the learned potential PET-OMat"}, "values": {"formation_energy_with_its_atom_put_in_its_element_eV": 2.28, "the_same_with_no_atom_moved_eV": 3.41, "element_as": "ω-Ti (space group P6/mmm, lower in r²SCAN than its usual form)", "change_of_net_moment_muB": 0.0}, "ground_state": {"method": "r²SCAN", "program": "dft", "energy_above_hull_meV_per_atom": 169, "magnetic_order": "none"}, "notes_on_the_results": {"notes": ["Relaxing moves the nearest atoms: 6 N by 0.06 Å outwards on average.", "A learned potential (PET-OMat) gave DFT its first guess, and found no other low minimum by pushing the atoms around this vacancy."]}, "run_times": {"this_property": ["The learned potential PET-OMat, relaxations of a supercell with a vacancy (71 atoms, 1 defect position): 22 s on 16 vCPUs (Intel Xeon).", "r²SCAN relaxation in a fixed cell, 2 runs (3×3×3 k-mesh): 30 s (72 atoms, 4 steps) and 44 s (71 atoms, 5 steps) on 16 vCPUs (AMD EPYC).", "r²SCAN single point, 4 runs (71 atoms): from 24 s (3×3×3 k-mesh) to 2.4 min (6×6×6 k-mesh) on 16 vCPUs (AMD EPYC), summing to 4.6 min.", "r²SCAN single point, 2 runs (8 atoms): 8 s (243 k-points) and 44 s (1,944 k-points) on 4 vCPUs (AMD EPYC).", "Together these used 1.7 vCPU-hours.", "Its runs, timed or not, include those on the perfect crystal, but not any shared ones behind its element's energy."]}}